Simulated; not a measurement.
{"formula": "SrTa2O6", "space_group": "C2/m", "property": "band gap", "method": {"name": "HSE06, without phonons or spin–orbit coupling, but for the values that name the coupling", "program": "dft"}, "notes": ["The change that spin–orbit coupling makes to the gap is from HSE06 made self-consistent with it.", "Coordinates of k are in the reciprocal axes of the conventional cell."], "structure": {"cell": {"a": 9.982, "b": 3.864, "c": 7.558, "beta": 114.86}, "sites": [["Sr", "2a", 0, 0, 0], ["Ta", "4i", 0.1762, 0, 0.6171], ["O", "4i", 0.0129, 0, 0.6752], ["O", "4i", 0.3005, 0, 0.4363], ["O", "4i", 0.3258, 0, 0.8604]], "relaxed_in": "r²SCAN", "starting_structure": "a calculated one from the Alexandria database"}, "values": {"band_gap_eV": 5.8, "gap_type": "direct", "valence_top_at": "zone-boundary point k = (1, 0, 0)", "conduction_bottom_at": "zone-boundary point k = (1, 0, 0)", "least_direct_gap_eV": 5.8, "band_gap_with_spin_orbit_eV": 5.8, "least_direct_gap_with_spin_orbit_eV": 5.8}, "measured": ["Measured on SrTa2O6 (Pnma): band gap 4.4 eV (powder, diffuse-reflection absorption spectroscopy).", "Measured on SrTa2O6 (orthorhombic, Pnma): band gap 4.4 eV."], "ground_state": {"method": "r²SCAN", "program": "dft", "energy_above_hull_meV_per_atom": 54, "band_gap_eV": 4.7, "band_gap_with_spin_orbit_eV": 4.69, "magnetic_order": "none"}, "notes_on_the_results": {"notes": ["The remaining notes are on the crystal's structure and ground state.", "The crystal lies 54 meV per atom above another structure of this formula, a measured one (COD 1534928) in space group Pnma."], "on_the_method": {"known_error": "In our tests on 35 oxides of early transition metals to which it gave over 4 eV, HSE06's gap was always wider than the measured one, mostly an edge of absorption, by 1.0 eV on average."}}, "run_times": {"this_property": ["HSE06 single point with band energies, 2 runs (9 atoms): 9 s (30 k-points, bands at 1 k-point) and 10 s (36 k-points, bands at 7 k-points) on 16 vCPUs (AMD EPYC).", "HSE06+SOC single point with band energies (9 atoms, 30 k-points, bands at 1 k-point): 42 s on 16 vCPUs (AMD EPYC).", "Together these used 16 vCPU-minutes."]}}